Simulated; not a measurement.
{"formula": "SrAl2P2", "space_group": "P6_3/mmc", "property": "band gap under pressure", "method": {"name": "r²SCAN, from cells of slightly less and more volume with the shape and atoms relaxed, at 0 K", "program": "dft", "known_error": "In our tests of r²SCAN on nine mostly stiff crystals without moments, the gap's dE/d ln V was on average 1.0 eV from the measured one and its dE/dP 7 meV per GPa, though a soft crystal's error per GPa can be many times that."}, "caution": "Some of these results are doubtful; see the notes after them.", "values": {"gap_slope_with_pressure_meV_per_GPa": -32.3, "gap_slope_with_log_volume_eV": 2.23, "least_direct_gap_slope_with_log_volume_eV": null, "hydrostatic_bulk_modulus_GPa": 69.1}, "structure": {"cell": {"a": 3.903, "c": 17.29}, "sites": [["Sr", "2a", 0, 0, 0], ["Al", "4f", "1/3", "2/3", 0.1752], ["P", "4f", "1/3", "2/3", 0.6193]], "relaxed_in": "r²SCAN", "starting_structure": "a guess, made by putting other elements into another crystal's structure, and relaxing or resizing it with learned potentials"}, "ground_state": {"method": "r²SCAN", "program": "dft", "energy_above_hull_meV_per_atom": 52, "band_gap_eV": 0.4, "magnetic_order": "none"}, "notes_on_the_results": {"notes": ["With 1% less and more volume (steps of 0.01 in ln V), and the shape and atoms relaxed, the pressure changes by +0.70 and −0.68 GPa, which is a bulk modulus of 69.1 GPa. Each 1% of volume changes a by 0.33% and c by 0.33%.", "The r²SCAN gap changes by −22 meV when squeezed and by +23 meV when stretched, so dE/d ln V is 2.23 eV and dE/dP is −32.3 meV per GPa.", "The least direct gap changes by +3 meV when squeezed and by −7 meV when stretched. Those make no single slope. The squeezed side alone gives a dE/d ln V of −0.28 eV and the stretched side −0.72, and neither counts as a result.", "The remaining notes are on the crystal's structure and ground state.", "In r²SCAN, a gap as narrow as this crystal's is often half the real one, or less."]}, "run_times": {"this_property": ["r²SCAN relaxation in a fixed cell, 5 runs (10 atoms, 300 k-points): from 6 s (1 step) to 10 s (4 steps) on 16 vCPUs, summing to 40 s.", "r²SCAN single point with band energies, 3 runs (10 atoms, 128 k-points, bands at 24 k-points): 6 to 7 s each on 4 vCPUs (AMD EPYC), summing to 20 s.", "Together these used 12 vCPU-minutes."]}}